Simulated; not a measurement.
{"formula": "Zr4Ni3As8", "space_group": "P-4m2", "property": "optical response and colour of a metal", "method": {"name": "r²SCAN", "program": "dft", "known_error": "In our tests on 21 metals, its reflectance near 633 nm missed the measured one by 4 percentage points in the median, but by 19 to 28 in copper, TiN and AuAl₂, and in an earlier test by 38 in VN."}, "notes": ["The spectrum is that of independent particles, without local fields or spin–orbit coupling. The free electrons' damping isn't calculated, but taken as 0.1 eV. The transitions between bands are smeared by 0.1 eV, and their lifetimes, which would smooth peaks and dips, are left out.", "A reflectance is a flat surface's at normal incidence, and the colour is that of its mirror reflection in daylight. They and ε are means over polarisations. The film is free-standing and has that mean ε, and the sunlight is AM1.5G. The sphere is far smaller than the wavelength, and a value for a range is a mean over photon energy.", "The lowest plasmon is taken as the first energy at which ε₁ rises through zero with an ε₂ under 2, or under 5 if that zero is sharp. The strongest peak of energy loss can lie far higher. Over 8 eV ε₁ often grazes zero, so the plasmon can be many eV wide, and another zero could have counted. Its energy hasn't been tested against measurement."], "structure": {"cell": {"a": 3.814, "c": 17.586}, "sites": [["Zr", "2g", 0, 0.5, 0.1335], ["Zr", "2g", 0, 0.5, 0.6233], ["Ni", "1a", 0, 0, 0], ["Ni", "1b", 0.5, 0.5, 0], ["Ni", "1c", 0.5, 0.5, 0.5], ["As", "2e", 0, 0, 0.2551], ["As", "2f", 0.5, 0.5, 0.2551], ["As", "2g", 0, 0.5, 0.4297], ["As", "2g", 0, 0.5, 0.92]], "relaxed_in": "r²SCAN", "starting_structure": "a calculated one from the Materials Project"}, "values": {"unscreened_plasma_energy_of_free_electrons_eV": 4.01, "least_unscreened_plasma_energy_over_polarisations_eV": 1.95, "polarisation_of_plasmon_and_onset": "across c", "lowest_plasmon_eV": 18.99, "interband_onset_eV": null, "reflectance_percent": {"450 nm": 54, "550 nm": 54, "633 nm": 59, "650 nm": 59}, "permittivity_at_633_nm": {"ε1": -3.5, "ε2": 22}, "interband_ε2": {"0.5 eV": 73, "0.75 eV": 50, "1 eV": 43, "1.25 eV": 38, "1.5 eV": 30, "2 eV": 21, "3 eV": 15, "5 eV": 9.6}, "plasmonic_quality_−ε1/ε2_at_633_nm": 0.16, "colour_CIELAB": {"L*": 79, "a*": 2, "b*": 2, "C*": 3}, "sunlight_absorbed_by_an_opaque_piece_percent": 39, "daylight_through_a_10_nm_film_percent": 22, "width_of_hyperbolic_range_eV": 0.0, "absorption_of_a_small_sphere_in_water_um2_per_um3": {"400 to 700 nm": 14, "700 to 1350 nm": 4.1}, "mean_interband_ε2_from_800_to_2500_nm": 44}, "ground_state": {"method": "r²SCAN", "program": "dft", "energy_above_hull_meV_per_atom": 15, "magnetic_order": "none"}, "notes_on_the_results": {"notes": ["The free electrons' plasma energy is 4.01 eV (4.7 across c and 1.9 along c). The plasmon is given for light polarised across c, where the crystal conducts best. That polarisation's ε₁ first rises through zero at 5.27 eV, but with an ε₂ of 9.0 that is too damped to count as a plasmon. The lowest zero that is sharp, or has little loss, is the plasmon at 18.99 eV.", "For light polarised across c, the ε₂ of the transitions between bands is already over 1 at 0.3 eV, the lowest energy that is looked at, so no onset is given. A clear window, in which it stays under 1 just above the plasmon, is looked for only where the plasmon lies under 5 eV.", "At 633 nm, by axis, ε is −7.6 + 24i across c and 4.6 + 20i along c. Depending on the polarisation, it reflects 63% across c and 50% along c, a contrast of 12 points by the unrounded values.", "The absorption of a small sphere of it in water has no strong, clear peak between 0.5 and 5 eV, but rises to 52 μm² per μm³ by 5 eV. The sphere's plasmon needs ε₁ near −3.5 and a small ε₂.", "From 0.3 eV, the lowest energy that is looked at, to 4.52 eV, ε₁ is negative for one polarisation and positive for another, and that is the widest of several such stretches. But to count as hyperbolic it has to be larger in size than ε₂ in both, and no such range is 0.05 eV wide. Within that stretch it comes nearest at 0.72 eV, where ε is −29 + 61i across c and 19 + 41i along c."]}, "run_times": {"this_property": ["r²SCAN single point with independent-particle optics (15 atoms, 256 k-points, 128-point k-mesh for the optics, 224 bands, k·p interpolation between the k-points): 2.7 min on 4 vCPUs (AMD EPYC)."]}}